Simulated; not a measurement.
{"formula": "SnSb4Se7", "space_group": "P-3m1", "property": "Mössbauer parameters", "of": {"nucleus": "119Sn"}, "method": {"name": "r²SCAN+rVV10", "program": "dft", "known_error": "In our tests its isomer shifts missed 27 measured ones by 0.12 mm/s on average, and its splittings were typically a quarter off, and too large for tin(II)."}, "notes": ["The parameters are for atoms at rest. Velocities are for the γ ray of 23.87 keV. The splitting has the sign of eQVzz, for the excited level's tabulated quadrupole moment Q of −132 mb (Stone, IAEA, INDC(NDS)-0833, 2021).", "The isomer shift is against CaSnO₃ or SnO₂, from the density at the nucleus by a straight line that is fitted to the measured shifts of 27 sites. How well it ranks similar crystals hasn't been tested.", "Spin–orbit coupling is left out, which can move the gradients at and beside Sn and Sb. In our tests it moved some heavy elements' by next to nothing, and Bi's in Bi₂Se₃ by over half.", "The remaining notes are on the crystal's structure and ground state.", "The ground state's two gaps alone don't show whether spin–orbit coupling has inverted the bands."], "caution": "The crystal's structure or ground state is in some doubt; see the notes after the results.", "values": {"sites": {"Sn": {"isomer_shift_mm_per_s": 3.64, "quadrupole_splitting_mm_per_s": 0.04, "Vzz_1e21_V_per_m2": -0.52, "asymmetry": 0, "Vzz_axis": "along c"}}}, "structure": {"cell": {"a": 4.059, "c": 22.803}, "sites": [["Sn", "1a", 0, 0, 0], ["Sb", "2d", "1/3", "2/3", 0.1619], ["Sb", "2d", "1/3", "2/3", 0.4182], ["Se", "1b", 0, 0, 0.5], ["Se", "2c", 0, 0, 0.2283], ["Se", "2d", "1/3", "2/3", 0.649], ["Se", "2d", "1/3", "2/3", 0.9211]], "relaxed_in": "r²SCAN+rVV10", "starting_structure": "a calculated one from the Alexandria database"}, "ground_state": {"method": "r²SCAN+rVV10", "program": "dft", "energy_above_hull_meV_per_atom": 22, "magnetic_order": "none"}, "notes_on_the_results": {"notes": ["By Löwdin's projections, Sn's valence shell holds 1.86 s and 1.78 p electrons, of which the p orbital along the axis of Vzz holds 0.60 electrons, and the two across it 0.59 each on average. These counts move charge from anions to cations, so they compare only between sites with like neighbours, and to about 0.03 electron. In our tests an imbalance of under 0.2 electron followed the gradient poorly. In a few test crystals an s electron was worth about +3.6 mm/s of shift, and a p electron −0.4.", "The remaining notes are on the crystal's structure and ground state.", "Another structure of this formula, one built by analogy with a form of SnSb₄S₇, in space group P2_1/m, lies 14 meV per atom below the crystal.", "In r²SCAN+rVV10, a gap as narrow as this crystal's is often half the real one, or less."]}, "run_times": {"this_property": ["r²SCAN+rVV10 single point with electric field gradients (12 atoms, 144 k-points): 29 s on 4 vCPUs (AMD EPYC).", "r²SCAN+rVV10 single point (12 atoms, 144 k-points): 38 s on 4 vCPUs (AMD EPYC).", "Together these used 4.5 vCPU-minutes."]}}